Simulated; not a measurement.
{"fragment": "SiH3SiH2", "formula": "Si2H5", "covered_by": "Cl*, 10 in the cell, or 9.0 a nm²", "face": "CoSi₂(111)", "about": "Part of a network of reactions for the thermal atomic layer deposition of CoSi2 on itself. The slab was cut from the crystal at rev-vdW-DF2's lattice (a = 5.349 Å), and is 10.7 Å thick, with its lowest 50% of atoms held and Si outermost. In rev-vdW-DF2 it had the lowest surface energy of 18 endings of 9 low-index faces that aren't polar, each in its smallest cell, at chemical potentials midway between those of the film's equilibria with its two neighbouring solids. In rev-vdW-DF2's tests of this slab with Cl, CO and an adatom, a finer k-mesh than the energies' moved an energy of adsorption by up to 0.02 eV (1.6%), a wider cell (where the site was the same) by 0.01 eV (1.2%), and more held layers by 0.09 eV (7.5%), where the percentages are of those energies' mean size.", "method": "Plane-wave PAW DFT in our DFT code. rev-vdW-DF2 made the structures and vibrations, from starts that learned potentials proposed, and r²SCAN+rVV10, optB88-vdW and RPBE are single points on those structures. optB88-vdW is close kin to rev-vdW-DF2, so their agreement shows little. RPBE has no dispersion, so it binds large fragments too weakly, to the slab and to each other. A star marks what is adsorbed. Energies are electronic, with no zero-point energy unless they say so. PET-MAD ran with D3 dispersion. The slab is Co36Si72, with its lowest 54 atoms held, in a cell of 1.12 nm² by 30 Å, with a dipole correction. Its k-mesh is 2×2 shifted for structures and 3×3 shifted for energies, which are extrapolated from a Gaussian smearing of 0.2 eV. Each energy had a search for lower electronic states. rev-vdW-DF2's also tested for a magnet, and the other methods have spin only where it found one. In a bond or a structure the slab's atoms are marked (s) and the layer's (l), and z is from the slab's highest atom under the layer alone. Atoms count as bonded within 1.22 times the sum of their covalent radii plus 0.1 Å, and hollows of different stacking aren't told apart. Wavenumbers are with the slab held still, so by the reduced mass the stretch of a bond to one of its atoms is too low, by up to about half where that atom is much the lighter. The layer is held still too, so the stretch of a heavy atom's bond to one of its light atoms can be several times too low. The layer's copies are spectators, and whatever the equation names is added to them. Every structure has that same count, which stay whole on the slab but are arranged anew, and its energy is taken against the layer alone, as its own search arranged it, which needn't be the lowest way. What is added can squeeze the spectators into the rest of a small cell, which can cost more than on a wide face at this coverage. Only a metal atom that is added, bare or in a complex, may bond to spectators, and not if one of its ligands is their like. Any other bond to one counts as another species, and so as another step. Whether such a layer would form, or last at a process's temperature, isn't tested here.", "the_layer_alone_in_rev-vdW-DF2": {"copies_by_their_bonds": {"Cl to 1 Si": 9, "Cl to 1 Co and 1 Si": 1}, "it_rebuilds_the_face": "It moves atoms of the slab by up to about 1.5 Å."}, "known_errors": ["Against 9 binding energies of H, O and small molecules on Ru, Rh and Ir, derived from measurements, the mean absolute error was 0.33 eV (29% of the mean size) in rev-vdW-DF2, 0.49 (43%) in r²SCAN+rVV10, 0.33 (29%) in optB88-vdW and 0.29 (25%) in RPBE. In rev-vdW-DF2, all of them were too strong. RPBE's error is mostly that of NH₃ and two alkanes, which it binds too weakly or not at all. In rev-vdW-DF2, 7 differences between them of over 0.2 eV (0.61 on average) were 25% off, and 100% had the right sign. So rev-vdW-DF2 missed our pass mark (0.2 eV and 25%, with differences under 50% off and 85% right in sign). Trends between faces are barely tested. No measured case had a halogen, a precursor or a large ligand, or was on Mo or a compound.", "That check is of clean faces. Among spectators only two values were checked, water's binding among O on Ru and CO's barrier to burning among O on Rh (with 0.44 of a layer, against the measured 0.5), and the mean absolute error was 0.18 eV (20% of the mean size) in rev-vdW-DF2, 0.33 (37%) in r²SCAN+rVV10, 0.18 (21%) in optB88-vdW and 0.27 (30%) in RPBE. These are too few for a pass.", "A lower arrangement may exist. A fragment that is no step's reactant has seldom had such a start.", "Of 161 random states and tops on covered faces, a search twice as long from another seed found one lower by over 0.1 eV for 29 (18%), by 1.12 eV at most, and only a higher one for 25. It found one for 1 of the 2 that had none.", "In 14 random cases with no spin in the narrower cells, VASP's r²SCAN+rVV10 gave the saddles' heights over their two ends within 0.008 eV of this program's on average (1.0% of their mean size), and 0.04 eV at worst."], "search": "The learned potential PET-MAD relaxed 121 starts, and then 64 changes to the lowest. One more had DFT's state on the clean face, held while the spectators settled. Some were set aside, as it bonded to a spectator (39 starts); a spectator rose out of contact with the slab (20 starts); it broke up (2 starts). Another learned potential relaxed the lowest again. DFT relaxed 4 of the proposed structures.", "reaction": "2 SiH4(g) → SiH3SiH2* + 1.5 H2(g)", "its_energy_eV": {"covered": {"rev-vdW-DF2": 0.64, "r²SCAN+rVV10": 0.32, "optB88-vdW": 0.84, "RPBE": 2.38, "range": "2.06 eV, 197% of their mean size (0.52 eV without RPBE)", "signs": "agree"}, "clean": {"rev-vdW-DF2": -1.31, "r²SCAN+rVV10": -1.72, "optB88-vdW": -1.04, "RPBE": -0.53}}, "rise_from_the_clean_face_eV": {"rev-vdW-DF2": 1.95, "r²SCAN+rVV10": 2.04, "optB88-vdW": 1.88, "RPBE": 2.91, "range": "1.03 eV, 47% of their mean size (0.16 eV without RPBE)", "signs": "agree"}, "in_rev-vdW-DF2": {"bonded": "Si to 1 Co and 1 Si", "bonded_on_the_clean_face": "Si to 1 Co and 1 Si (×2); H to 1 Co and 1 Si", "bonds_to_the_slab_Å": {"Si1–Co(s)": [2.4], "Si1–Si(s)": [2.87]}, "own_bonds_Å": {"Si1–H2": 1.51, "Si1–H3": 1.51, "Si1–Si4": 2.37, "Si4–H5": 1.49, "Si4–H6": 1.49, "Si4–H7": 1.5}, "bader_charge_e": 0.1, "bader_charges_e": {"Si1": 1.31, "H2": -0.63, "H3": -0.63, "Si4": 1.98, "H5": -0.64, "H6": -0.64, "H7": -0.64}, "work_function_eV": {"the_layer_alone": 5.88, "with_it": 5.36}, "wavenumbers_cm-1": "92 108 124 162 169 215 418 483 487 527 732 760 847 898 910 914 2051 2068 2130 2158 2202", "to_the_nearest_spectators_Å": ["H5–Cl(l) 2.68", "H2–Cl(l) 3.24", "Si1–Cl(l) 3.24"], "structure_Å": "Si1 0.00 0.00 1.41; H2 -1.37 0.44 1.86; H3 0.93 1.12 1.81; Si4 0.48 -1.52 3.17; H5 1.51 -2.57 2.96; H6 -0.78 -2.14 3.67; H7 0.99 -0.58 4.23; Co(s) 0.00 -0.11 -0.99; Si(s) 0.06 2.06 -0.59; Cl(l) 2.64 -4.04 1.03; Cl(l) -3.87 2.49 1.61; Cl(l) -0.94 3.08 1.03"}, "doubts": ["Some of these results are doubtful; see the notes after them."], "notes_on_the_results": {"doubts": ["In rev-vdW-DF2 1 of 4 starts of SiH3SiH2* didn't stay as they were. The lowest of those bonded to a spectator, or changed or pushed off one, 1.04 eV above the given state.", "SiH3SiH2* on the clean face is 0.34 eV higher in rev-vdW-DF2 in the lowest pose found with no bond past the usual limit."]}, "run_times": ["a search for a fragment's layers with the learned potential PET-MAD (126 atoms): 2,509 s on 16 vCPUs (AMD EPYC).", "anneals by molecular dynamics, and relaxations with a learned potential, and not DFT (118 atoms): 99 s on one shared H100.", "relaxations with a learned potential, and not DFT, 2 runs (118 to 125 atoms): 2 s each on one shared H100.", "rev-vdW-DF2 relaxation of a slab in our DFT code, 9 runs (118 to 125 atoms): 76 to 645 s each on 16 vCPUs (AMD EPYC, Intel Xeon).", "rev-vdW-DF2 single point on a slab in our DFT code, with a search for lower electronic states, 4 runs (118 to 125 atoms): 38 to 1,231 s each on 16 vCPUs (AMD EPYC, Intel Xeon).", "a search for a fragment's poses with the learned potential PET-MAD (115 atoms): 325 s on 16 vCPUs (AMD EPYC).", "a search for a fragment's poses among spectators with the learned potential PET-MAD (125 atoms): 780 s on 16 vCPUs (Intel Xeon).", "a search for spectators' places around a held fragment with the learned potential PET-MAD (125 atoms): 226 s on 16 vCPUs (AMD EPYC).", "r²SCAN+rVV10 single point on a slab in our DFT code, with a search for lower electronic states, 2 runs (118 to 125 atoms): 235 to 419 s each on 16 vCPUs (AMD EPYC, Intel Xeon).", "optB88-vdW single point on a slab in our DFT code, with a search for lower electronic states, 2 runs (118 to 125 atoms): 60 to 89 s each on 16 vCPUs (AMD EPYC).", "RPBE single point on a slab in our DFT code, with a search for lower electronic states, 2 runs (118 to 125 atoms): 58 to 112 s each on 16 vCPUs (AMD EPYC, Intel Xeon).", "rev-vdW-DF2 force constants of an adsorbate by finite differences in our DFT code, 2 runs (125 atoms): 444 to 621 s each on 16 vCPUs (AMD EPYC, Intel Xeon)."]}